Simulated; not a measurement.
{"material": "monolayer WS₂ on Pd(111)", "family": "contacts to monolayer semiconductors", "design": {"channel": "WS2", "contact": "Pd", "face": null}, "system": "monolayer WS₂ on Pd(111)", "channel": "WS₂", "contact": "Pd", "contact_structure": "fcc", "contact_face": "(111)", "method": "One unstrained sheet on a slab of the contact, relaxed in r²SCAN+rVV10 by our DFT code, with 0.1 eV of Gaussian smearing, from a structure that the learned potential PET-MAD had chosen and relaxed. The free sheet's HSE06 band edges, with spin–orbit shifts from r²SCAN in VASP, are placed by the electrostatic potential at the sheet's innermost atoms. The values are the cells' weighted mean.", "check_against_measurements": {"summary": "Against published spectra of 18 monolayers on clean conductors (such as those of Bruix et al.), hole barriers were 0.20 eV off (root mean square, and 0.64 at worst), and the change from one channel to another 0.13 eV off, while three monolayer transistors' electron barriers (Xing et al. and Liu et al.) were 0.16 to 0.63 eV under the calculated ones. The change from one contact to another is much less sure: in those spectra it was 0.23 eV off, no better than predicting no change (0.20), and in devices, mostly of thicker flakes that were calculated as one sheet, it was 0.34 eV off against 0.42, a gain that rests on one laboratory's series, with only 5 of 14 large calculated changes measured at half their size or more. One more measured contact gave no result, as its relaxation didn't settle. A later comparison, with one spectrum each of MoSSe, WSSe, PtTe₂, phosphorene, arsenene and PbI₂ (such as that of Sakano et al.), was worse: their hole barriers were 0.38 eV off (0.73 for phosphorene), and a change of channel 0.41 eV, against 0.73 for predicting none. Beyond those, only the dichalcogenides of Mo and W, PtSe₂, InSe and GaSe were compared. The other properties, the metallic compounds and most of the other contacts weren't.", "properties": {"electron barrier": {"bar": "missed, with an error of 0.23 eV in a change of contact in spectra, against 0.20 for predicting no change, though it met the bar in devices and, over all the spectra, for a change of channel", "least_change_taken_as_resolved": "0.45 eV"}, "hole barrier": {"bar": "missed, with an error of 0.23 eV in a change of contact in spectra, against 0.20 for predicting no change, though it met the bar in devices and, over all the spectra, for a change of channel", "least_change_taken_as_resolved": "0.45 eV"}}, "failed": {"a barrier's change between two contacts, against spectra": "an error in a change of 0.23 eV, against a bar of 0.40 and 0.20 for predicting no change, though it beat that against devices"}}, "limits": "This is an ideal, clean and static contact to an undoped sheet, unlike a metal that is evaporated straight onto one. The free sheet's edges are moved rigidly, which leaves out the contact's screening of the gap and the mixing of their states. Barriers read from transistors can be far lower. Only pure Fe, Co and Ni have spin, and no charge density wave is looked for. The sheet can shift one thin slab's work function by up to about 0.3 eV.", "caution": "Some of these results are doubtful; see the notes after them.", "definitions": "The electron barrier is the sheet's conduction edge less the Fermi level, and the hole barrier the Fermi level less its valence edge. The spacing is between the two facing planes of atoms. The work of separation parts the two without letting either relax.", "free_sheet": {"structure": "2H", "lattice_A": [3.17, 3.17], "ionisation_energy_eV": 5.89, "electron_affinity_eV": 3.823}, "values": {"electron_barrier_eV": 1.051, "hole_barrier_eV": 1.015, "work_function_of_slab_underside_eV": 5.337, "vacuum_level_change_on_adding_sheet_eV": -0.471, "rigid_work_of_separation_J_per_m2": 1.249, "spacing_between_outer_planes_A": 2.296}, "cells": [{"contact_thickness": "4 planes", "contact_strains": [-0.0019, -0.0019], "area_A2": 26.1, "weight": 0.5, "values": {"electron_barrier_eV": 1.083, "hole_barrier_eV": 0.984, "work_function_of_slab_underside_eV": 5.358, "vacuum_level_change_on_adding_sheet_eV": -0.457, "rigid_work_of_separation_J_per_m2": 1.238, "spacing_between_outer_planes_A": 2.296}, "largest_force_eV_per_A": 0.032, "structure_from_learned_potential": {"cell_A": [[0.0, 5.49, 0.0], [-4.754, -2.745, 0.0], [0.0, 0.0, 26.22]], "symbols": ["W", "S", "S", "W", "S", "S", "W", "S", "S", "Pd", "Pd", "Pd", "Pd", "Pd", "Pd", "Pd", "Pd", "Pd", "Pd", "Pd", "Pd", "Pd", "Pd", "Pd", "Pd"], "positions_A": [[-3.186, -0.003, 17.664], [-3.195, 1.833, 19.22], [-3.154, 1.808, 16.074], [-0.017, -0.003, 17.635], [-0.016, 1.817, 19.22], [-0.016, 1.863, 16.076], [-1.601, 2.742, 17.664], [-1.591, 4.578, 19.22], [-1.632, 4.553, 16.075], [0.0, 2.704, 13.819], [-2.414, 1.389, 13.819], [0.0, -0.001, 13.795], [-2.346, -1.351, 13.816], [-3.962, 1.372, 11.536], [-1.585, 2.745, 11.536], [-3.962, -1.372, 11.536], [-1.585, 0.0, 11.536], [-3.17, 2.745, 9.278], [-0.792, 4.117, 9.278], [-3.17, 0.0, 9.278], [-0.792, 1.372, 9.278], [-2.377, -1.372, 7.0], [0.0, 0.0, 7.0], [-2.377, 1.372, 7.0], [0.0, 2.745, 7.0]]}, "structure_after_dft": {"cell_A": [[0.0, 5.49, 0.0], [-4.754, -2.745, 0.0], [0.0, 0.0, 26.22]], "symbols": ["W", "S", "S", "W", "S", "S", "W", "S", "S", "Pd", "Pd", "Pd", "Pd", "Pd", "Pd", "Pd", "Pd", "Pd", "Pd", "Pd", "Pd", "Pd", "Pd", "Pd", "Pd"], "positions_A": [[-3.183, -0.002, 17.678], [-3.19, 1.831, 19.233], [-3.157, 1.813, 16.09], [-0.014, -0.002, 17.663], [-0.014, 1.82, 19.233], [-0.013, 1.858, 16.091], [-1.599, 2.742, 17.676], [-1.592, 4.576, 19.233], [-1.625, 4.558, 16.092], [-0.0, 2.706, 13.815], [-2.412, 1.391, 13.815], [0.001, 0.0, 13.736], [-2.344, -1.352, 13.815], [-3.962, 1.372, 11.517], [-1.585, 2.745, 11.517], [-3.962, -1.372, 11.517], [-1.585, 0.0, 11.517], [-3.17, 2.745, 9.276], [-0.792, 4.117, 9.276], [-3.17, 0.0, 9.276], [-0.792, 1.372, 9.276], [-2.377, -1.372, 7.009], [0.0, 0.0, 7.009], [-2.377, 1.372, 7.009], [0.0, 2.745, 7.009]]}}, {"contact_thickness": "5 planes", "contact_strains": [-0.0019, -0.0019], "area_A2": 26.1, "weight": 0.5, "values": {"electron_barrier_eV": 1.02, "hole_barrier_eV": 1.047, "work_function_of_slab_underside_eV": 5.315, "vacuum_level_change_on_adding_sheet_eV": -0.484, "rigid_work_of_separation_J_per_m2": 1.259, "spacing_between_outer_planes_A": 2.296}, "largest_force_eV_per_A": 0.035, "structure_from_learned_potential": {"cell_A": [[0.0, 5.49, 0.0], [-4.754, -2.745, 0.0], [0.0, 0.0, 28.482]], "symbols": ["W", "S", "S", "W", "S", "S", "W", "S", "S", "Pd", "Pd", "Pd", "Pd", "Pd", "Pd", "Pd", "Pd", "Pd", "Pd", "Pd", "Pd", "Pd", "Pd", "Pd", "Pd", "Pd", "Pd", "Pd", "Pd"], "positions_A": [[-7.15, 1.369, 19.898], [-7.149, 3.189, 21.482], [-7.149, 3.235, 18.338], [-3.98, 1.369, 19.926], [-3.97, 3.205, 21.482], [-4.011, 3.179, 18.337], [-5.565, 4.114, 19.927], [-5.574, 5.95, 21.482], [-5.533, 5.925, 18.337], [-0.036, 2.76, 16.082], [-2.377, 1.331, 16.082], [0.031, 0.02, 16.08], [-2.377, -1.374, 16.059], [-3.962, 1.372, 13.798], [-1.585, 2.745, 13.798], [-3.962, -1.372, 13.798], [-1.585, 0.0, 13.798], [-3.17, 2.745, 11.534], [-0.792, 4.117, 11.534], [-3.17, 0.0, 11.534], [-0.792, 1.372, 11.534], [-2.377, -1.372, 9.278], [0.0, 0.0, 9.278], [-2.377, 1.372, 9.278], [0.0, 2.745, 9.278], [-1.585, 0.0, 7.0], [-3.962, -1.372, 7.0], [-1.585, 2.745, 7.0], [-3.962, 1.372, 7.0]]}, "structure_after_dft": {"cell_A": [[0.0, 5.49, 0.0], [-4.754, -2.745, 0.0], [0.0, 0.0, 28.482]], "symbols": ["W", "S", "S", "W", "S", "S", "W", "S", "S", "Pd", "Pd", "Pd", "Pd", "Pd", "Pd", "Pd", "Pd", "Pd", "Pd", "Pd", "Pd", "Pd", "Pd", "Pd", "Pd", "Pd", "Pd", "Pd", "Pd"], "positions_A": [[-7.148, 1.37, 19.913], [-7.148, 3.191, 21.487], [-7.146, 3.234, 18.344], [-3.978, 1.37, 19.931], [-3.971, 3.203, 21.486], [-4.008, 3.184, 18.345], [-5.563, 4.115, 19.934], [-5.57, 5.949, 21.487], [-5.534, 5.927, 18.344], [-0.034, 2.765, 16.066], [-2.379, 1.332, 16.066], [0.035, 0.02, 16.066], [-2.376, -1.372, 15.998], [-3.962, 1.372, 13.774], [-1.585, 2.745, 13.774], [-3.962, -1.372, 13.774], [-1.585, 0.0, 13.774], [-3.17, 2.745, 11.53], [-0.792, 4.117, 11.53], [-3.17, 0.0, 11.53], [-0.792, 1.372, 11.53], [-2.377, -1.372, 9.287], [0.0, 0.0, 9.287], [-2.377, 1.372, 9.287], [0.0, 2.745, 9.287], [-1.585, 0.0, 7.03], [-3.962, -1.372, 7.03], [-1.585, 2.745, 7.03], [-3.962, 1.372, 7.03]]}}], "notes_on_the_results": {"notes": ["the sheet is chemically bound, by over 1 J/m², so mixed states may lie in its gap, and the barriers only say where the free sheet's edges would lie"]}, "run_times": ["starting structure from the learned potential PET-MAD, 2 runs (25 to 29 atoms): 17 to 20 s each on 16 vCPUs (AMD EPYC, Intel Xeon).", "r²SCAN+rVV10 relaxation in our DFT code, 2 runs (25 to 29 atoms): 65 to 142 s each on 16 vCPUs (AMD EPYC, Intel Xeon).", "r²SCAN+rVV10 single point in our DFT code, 2 runs (25 to 29 atoms): 115 to 176 s each on 16 vCPUs (AMD EPYC, Intel Xeon).", "r²SCAN+rVV10 single points on the whole and its two parts in our DFT code, 2 runs (25 to 29 atoms): 40 to 138 s each on 16 vCPUs (AMD EPYC, Intel Xeon)."]}